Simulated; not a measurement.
{"material": "amorphous Ta₄₅Nb₃₁Hf₁₈Al₆ oxide", "family": "amorphous high-κ oxides", "design": {"base": "Ta", "second": "Al", "second_percent": 6, "third": "Nb", "third_percent": 31, "fourth": "Hf", "fourth_percent": 18, "nitrogen": 0}, "nominal_atomic_percent": {"Al": 1.79, "Hf": 5.37, "Nb": 9.25, "O": 70.15, "Ta": 13.43}, "method": "One cell of this glass, which learned potentials quenched from the melt and DFT then relaxed. One cell's values scatter about the glass's. Springs kept the hot anions from pairing. So fast a quench leaves more disorder than a real glass has, and the composition may really crystallise or unmix. VASP then calculated the cells in r²SCAN+rVV10 at one k-point, without spin. A cell counts as relaxed if no force is over 0.15 eV/Å. A learned potential proposes how the ions follow a strain or a field, and directions in which it slides are pinned. That can leave one cell's modulus a fifth too high. The moduli are Voigt's averages, an upper bound. Neighbours are counted within 1.32 times the cation's usual distance to its three nearest anions, and their means are over the cations. The mean bond length averages each kind of bond's median. The formation energy is from the elements' crystals and molecules, whose runs had their own cutoff and k-meshes, with no correction. The electrons' responses are plain r²SCAN's. The spectrum is of independent electrons on a finer mesh, with the empty bands raised by HSE06's shift. Tauc's line is fitted where α is 30,000 to 200,000 per cm, and no gap is given where it ends well below the cells' lowest transitions. The index is at 633 nm, from ε∞ in a finite field, with that spectrum's dispersion.", "check_against_measurements": {"summary": "Against measurements on dense films and bulk glasses of oxides and oxynitrides, this method's mean error, and its root-mean-square error in a change, were: density 1% low and 5% (45 cases); Young's modulus 18% low and 21% (29 cases); index 1% high and 3% (34 cases); dielectric constant κ 3% low and 37% (76 cases); Tauc gap 13% low and 23% (31 cases, and 1 with no value). Over amorphous materials of all sorts, they were 1% high and 2% for 50 bond lengths, and 1% high and 13% for 53 coordination numbers. No formation energy or thermal conductivity was compared.", "properties": {"density": {"bar": "met", "least_change_taken_as_resolved": "12%"}, "Young's modulus": {"bar": "missed, with an error in a change of 21% (23% among films), against a bar of 11% and 64% for predicting no change", "least_change_taken_as_resolved": "26%"}, "refractive index": {"bar": "missed, with an error in a change of 4.1% among films, against a bar of 3.5% and 19% for predicting no change", "least_change_taken_as_resolved": "7%"}, "dielectric constant κ": {"bar": "missed, with an error in a change of 37% (45% among films), against a bar of 15% and 90% for predicting no change", "least_change_taken_as_resolved": "57%"}, "Tauc gap": {"bar": "missed, with an error in a change of 23%, against a bar of 9% and 39% for predicting no change", "least_change_taken_as_resolved": "26%"}, "mean bond length": {"bar": "missed, with an error in a change of 2.7% among films, against a bar of 2% and 22% for predicting no change", "least_change_taken_as_resolved": "4%"}, "mean coordination number": {"bar": "missed, with an error in a change of 13% (15% among films), against a bar of 10% and 69% for predicting no change", "least_change_taken_as_resolved": "17%"}}}, "atoms_in_the_cell": {"Al": 2, "Hf": 6, "Nb": 9, "O": 70, "Ta": 13}, "density_g_per_cm3": 6.669, "youngs_modulus_gpa": 84.109, "mean_coordination": 5.7, "mean_bond_length_angstrom": 1.987, "formation_energy_ev_per_atom": -3.1, "bulk_modulus_gpa": 71.01, "shear_modulus_gpa": 32.285, "failures": [], "structure_from_the_learned_potential": {"cubic_cell_side_angstrom": 11.083, "positions_angstrom": {"Al": [[3.177, 6.953, 7.032], [9.404, 1.527, 10.138]], "Hf": [[3.965, 4.851, 9.287], [9.592, 3.635, 5.374], [8.122, 8.818, 8.128], [1.715, 7.147, 3.902], [4.663, 9.031, 4.853], [0.543, 4.107, 2.855]], "Nb": [[6.812, 6.24, 3.606], [3.646, 5.952, 1.515], [6.211, 0.23, 10.459], [1.8, 2.229, 9.021], [7.64, 4.348, 9.838], [6.055, 6.165, 7.275], [10.727, 9.256, 5.161], [11.018, 8.744, 10.337], [5.243, 8.334, 9.761]], "O": [[7.691, 3.172, 5.478], [4.793, 7.502, 6.276], [5.038, 4.648, 7.476], [10.742, 10.207, 0.486], [0.624, 6.979, 9.683], [2.589, 6.174, 5.47], [4.605, 9.505, 2.779], [9.078, 8.154, 4.385], [0.709, 3.886, 9.428], [6.558, 8.199, 4.139], [10.591, 7.532, 0.83], [0.508, 10.597, 6.149], [8.163, 6.592, 2.286], [10.055, 1.919, 6.368], [5.731, 0.784, 8.774], [10.994, 6.163, 3.193], [0.243, 8.754, 3.387], [7.456, 3.708, 0.742], [2.271, 10.669, 1.761], [6.673, 9.751, 7.147], [7.771, 0.288, 2.782], [8.828, 10.866, 8.07], [7.461, 4.969, 8.094], [4.78, 10.209, 0.071], [2.789, 8.647, 4.537], [10.122, 5.114, 6.788], [6.245, 10.617, 4.893], [4.355, 6.862, 8.642], [0.257, 7.396, 5.493], [8.288, 2.661, 9.436], [10.19, 1.621, 0.641], [2.409, 5.376, 2.819], [6.832, 9.513, 9.909], [8.708, 5.604, 4.698], [10.779, 1.429, 8.983], [9.948, 3.359, 3.467], [5.705, 2.198, 3.445], [2.18, 9.173, 10.456], [0.339, 9.903, 8.768], [2.352, 0.52, 8.274], [9.344, 8.508, 9.724], [5.613, 1.878, 6.204], [9.238, 5.363, 10.2], [1.827, 2.824, 7.167], [0.285, 4.748, 0.965], [8.163, 0.419, 10.946], [4.292, 9.533, 8.715], [6.654, 4.361, 3.216], [0.895, 4.1, 4.922], [9.143, 10.505, 5.088], [5.196, 6.452, 2.665], [6.18, 5.452, 5.357], [4.558, 7.681, 0.333], [9.777, 8.581, 6.866], [1.628, 1.368, 10.775], [5.727, 1.572, 0.615], [7.812, 7.163, 6.767], [5.784, 4.772, 10.106], [2.226, 8.351, 7.445], [3.92, 3.687, 5.15], [2.586, 5.326, 7.72], [1.52, 2.417, 2.314], [6.688, 7.389, 8.857], [8.794, 9.267, 2.189], [4.046, 10.458, 6.211], [4.522, 4.175, 1.474], [2.943, 5.56, 10.917], [3.422, 2.94, 9.459], [10.657, 0.392, 2.749], [2.633, 7.702, 1.977]], "Ta": [[5.9, 3.327, 4.958], [2.307, 9.743, 8.645], [9.516, 6.672, 6.016], [6.01, 3.124, 1.743], [2.398, 4.25, 6.044], [0.02, 5.331, 10.344], [0.969, 0.939, 1.385], [7.745, 9.844, 4.017], [10.389, 0.44, 7.398], [3.527, 9.323, 1.342], [5.566, 0.138, 6.868], [9.246, 0.022, 1.604], [9.828, 7.493, 2.503]]}}, "structure_relaxed_by_dft": {"cubic_cell_side_angstrom": 11.06, "positions_angstrom": {"Al": [[3.161, 6.935, 7.018], [9.387, 1.547, 10.114]], "Hf": [[3.948, 4.848, 9.291], [9.576, 3.616, 5.382], [8.109, 8.81, 8.113], [1.704, 7.119, 3.89], [4.648, 9.006, 4.848], [0.527, 4.081, 2.863]], "Nb": [[6.81, 6.221, 3.604], [3.63, 5.935, 1.513], [6.207, 0.234, 10.428], [1.8, 2.241, 9.032], [7.636, 4.359, 9.824], [6.052, 6.142, 7.28], [10.709, 9.259, 5.128], [11.023, 8.722, 10.303], [5.235, 8.318, 9.748]], "O": [[7.672, 3.159, 5.485], [4.77, 7.48, 6.254], [5.027, 4.627, 7.462], [10.731, 10.16, 0.51], [0.664, 7.001, 9.623], [2.58, 6.154, 5.456], [4.614, 9.472, 2.77], [9.056, 8.133, 4.366], [0.729, 3.897, 9.435], [6.543, 8.177, 4.127], [10.58, 7.442, 0.783], [0.528, 10.573, 6.117], [8.146, 6.579, 2.28], [10.043, 1.898, 6.368], [5.71, 0.786, 8.757], [10.955, 6.138, 3.195], [0.231, 8.734, 3.341], [7.441, 3.697, 0.738], [2.275, 10.636, 1.771], [6.643, 9.72, 7.144], [7.738, 0.279, 2.755], [8.801, 10.856, 8.084], [7.457, 4.946, 8.061], [4.785, 10.144, 0.047], [2.78, 8.623, 4.505], [10.114, 5.117, 6.776], [6.221, 10.6, 4.901], [4.352, 6.854, 8.619], [0.264, 7.403, 5.472], [8.244, 2.66, 9.422], [10.186, 1.615, 0.639], [2.398, 5.362, 2.819], [6.829, 9.493, 9.877], [8.674, 5.587, 4.688], [10.764, 1.451, 8.973], [9.902, 3.34, 3.464], [5.69, 2.184, 3.445], [2.184, 9.173, 10.415], [0.335, 9.908, 8.736], [2.35, 0.541, 8.251], [9.337, 8.5, 9.697], [5.57, 1.886, 6.21], [9.254, 5.352, 10.173], [1.815, 2.816, 7.163], [0.302, 4.721, 0.984], [8.163, 0.418, 10.908], [4.298, 9.511, 8.674], [6.631, 4.356, 3.204], [0.862, 4.093, 4.927], [9.115, 10.489, 5.067], [5.169, 6.433, 2.666], [6.168, 5.444, 5.356], [4.531, 7.634, 0.333], [9.761, 8.6, 6.831], [1.638, 1.364, 10.769], [5.703, 1.549, 0.614], [7.803, 7.156, 6.761], [5.776, 4.816, 10.084], [2.211, 8.336, 7.407], [3.907, 3.687, 5.133], [2.581, 5.319, 7.717], [1.534, 2.402, 2.351], [6.692, 7.364, 8.861], [8.768, 9.24, 2.172], [3.997, 10.43, 6.195], [4.512, 4.163, 1.439], [2.878, 5.55, 10.893], [3.439, 2.934, 9.465], [10.628, 0.394, 2.762], [2.594, 7.683, 1.959]], "Ta": [[5.884, 3.33, 4.962], [2.319, 9.738, 8.597], [9.504, 6.672, 5.984], [5.989, 3.102, 1.743], [2.381, 4.236, 6.041], [0.064, 5.361, 10.352], [0.978, 0.932, 1.409], [7.719, 9.826, 3.996], [10.385, 0.414, 7.408], [3.524, 9.288, 1.337], [5.527, 0.136, 6.847], [9.231, 0.022, 1.582], [9.82, 7.487, 2.474]]}}, "run_times": ["melt and quench on the learned potential PET-MAD-S 1.6 (with VASP's single points, to correct its pressure), 6 runs (97 to 101 atoms): 6,293 to 7,910 s each on 4 vCPUs (AMD EPYC).", "r²SCAN+rVV10 relaxation in VASP, 6 runs (97 to 101 atoms): 368 to 1,012 s each on 16 vCPUs (AMD EPYC, Intel Xeon).", "r²SCAN response to a field in VASP, 4 runs (97 to 101 atoms): 1,106 to 3,997 s each on 16 vCPUs (AMD EPYC, Intel Xeon).", "r²SCAN+rVV10 force constants in VASP, 4 runs (97 to 101 atoms): 606 to 1,126 s each on 16 vCPUs (AMD EPYC).", "r²SCAN+rVV10 elastic constants in VASP, 6 runs (97 to 101 atoms): 772 to 1,915 s each on 16 vCPUs (AMD EPYC, Intel Xeon).", "HSE06 levels in VASP, 4 runs (97 to 101 atoms): 238 to 292 s each on 16 vCPUs (AMD EPYC, Intel Xeon).", "r²SCAN optical spectrum in VASP, 4 runs (97 to 101 atoms): 566 to 871 s each on 16 vCPUs (AMD EPYC, Intel Xeon)."]}